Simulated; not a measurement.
{"formula": "CsPbCl3", "space_group": "Pnma", "property": "large polarons", "method": {"name": "r²SCAN+rVV10, by Fröhlich's model and Feynman's solution of it, from the band masses, the Born charges and the vibrations at Γ, with the response to a field in r²SCAN", "program": "dft", "known_error": "In our tests on six simple semiconductors and halides, the electrons' coupling lay within 20% of the value that follows from measurements in five (listed by Devreese, arXiv:cond-mat/0004497) and was half of it in CuCl (whose measured phonon we took from memory), and holes, edges of d or f bands and compounds of Pb, Bi or Po weren't tested."}, "notes": ["Spin–orbit coupling is left out. Where an edge is made of the levels of Pb, other than s levels, it can change that carrier's mass severalfold, and the other values change with the mass.", "Masses are in electron masses, at the polar phonons' energy from each band edge, and α is the Fröhlich coupling. The model leaves out short-range forces, which can trap a carrier whatever its α.", "The remaining notes are on the crystal's structure and ground state.", "Without spin–orbit coupling, the gap in r²SCAN+rVV10 of a halide of Tl or Pb is typically about 10% too narrow.", "With spin–orbit coupling a gap in r²SCAN+rVV10 is usually too narrow, so it needn't be nearer the real one than the gap without."], "values": {"electron_frohlich_coupling": 3.31, "electron_polaron_binding_meV": 91, "electron_polaron_mass_m_e": 0.93, "hole_frohlich_coupling": 2.73, "hole_polaron_binding_meV": 74, "hole_polaron_mass_m_e": 0.51, "mean_longitudinal_polar_phonon_meV": 26}, "structure": {"cell": {"a": 8.013, "b": 11.23, "c": 7.682}, "sites": [["Cs", "4c", 0.0592, 0.25, 0.4824], ["Pb", "4a", 0, 0, 0], ["Cl", "4c", 0.4925, 0.25, 0.5655], ["Cl", "8d", 0.2011, 0.5343, 0.6971]], "relaxed_in": "r²SCAN+rVV10", "starting_structure": "a calculated one from the Open Quantum Materials Database"}, "ground_state": {"method": "r²SCAN+rVV10", "program": "dft", "energy_above_hull_meV_per_atom": 10, "magnetic_order": "none"}, "notes_on_the_results": {"notes": ["ε∞ is 3.52 and ε₀ is 15.5, and 1/ε∞ − 1/ε₀, as a mean over directions, is 0.219. The longitudinal polar modes that screen most lie at about 27 meV.", "Electrons, at Γ: the conductivity mass is 0.39, and α uses ⟨√m⟩² = 0.43. Summed over the polar modes, α is 3.31, and with a mean phonon of 26 meV the length √(ħ/2mω) is 18.3 Å. The polaron is bound by 90.9 meV, and its mass is 0.93. With the band's anisotropy, the coupling is taken to add to the polaron's mass as α = 3.83 would in a round band. By direction and band, the masses run from about 0.25 to 1.1 or more, so one mass stands for them only roughly.", "Holes, at Γ: the conductivity mass is 0.29, and α uses ⟨√m⟩² = 0.29. Summed over the polar modes, α is 2.73, and with a mean phonon of 26 meV the length √(ħ/2mω) is 22.2 Å. The polaron is bound by 74.3 meV, and its mass is 0.51."]}, "run_times": {"this_property": ["r²SCAN+rVV10 finite-difference Γ-point phonons with their ground state (20 atoms, 24 k-points): 2.5 min on 16 vCPUs (Intel Xeon).", "r²SCAN DFPT permittivity and Born charges with their ground state (20 atoms, 24 k-points, 100-point k-mesh for the density and further k-points of its own for the field's response): 71 s on 16 vCPUs (AMD EPYC).", "r²SCAN+rVV10 single point with band energies (20 atoms, 18 k-points, bands at 56 k-points): 11 s on 16 vCPUs (AMD EPYC).", "Together these used 61 vCPU-minutes."]}}